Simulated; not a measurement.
{"formula": "LaPdBi", "space_group": "F-43m", "property": "point defect", "of": {"defect": "Sn on Bi's site"}, "method": {"name": "r²SCAN+rVV10 supercell at one k-point, searched from several starting structures in PBEsol, corrected for its size, and set against HSE06's band edges", "program": "VASP 6.6.1, with our DFT code for the band edges and the permittivity, and pydefect 0.10.1 for the correction", "known_error": "Twenty-four acceptors' levels were 0.26 eV from measured ones on average, and mostly too deep; formation energies were 0.5 eV off for Schottky and Frenkel pairs, nearly all in halides, and a like calculation of neutral oxygen vacancies was 0.8 eV off."}, "notes": ["Charges from +1 to −1 were calculated, in a supercell of 48 atoms whose images lie 11.9 Å apart. There, at one mean-value k-point, away from Γ, VASP relaxed eight defect structures with PBEsol, and then, with r²SCAN+rVV10, the best at each charge that the defect held. A relaxation stops, often at its first step in the second functional, once it is predicted to gain under 4 meV more in the first or 8 meV in the second, and that gain is counted. One that runs out of steps may have up to 50 meV left. The size correction (after Kumagai and Oba) uses a static permittivity of 21.", "Only the nearest neighbours are listed, so longer bonds may be left out.", "The remaining notes are on the crystal's structure and ground state.", "The ground state's two gaps alone don't show whether spin–orbit coupling has inverted the bands.", "Without spin–orbit coupling, the gap in r²SCAN+rVV10 of a compound of Pb, Bi or Po can be far wider than the real one, as it is in PbTe and Bi₂Te₃.", "With spin–orbit coupling a gap in r²SCAN+rVV10 is usually too narrow, unless the bands are inverted, so it needn't be nearer the real one than the gap without."], "values": {"host_band_gap_eV": 0.48, "stable_charges": [0, -1], "transition_levels": [{"charges": "0/-1", "above_valence_band_eV": 0.01, "below_conduction_band_eV": 0.47, "kind": "shallow acceptor"}], "formation_energy_with_fermi_level_at_valence_band_top_eV": {"0": 0.2, "-1": 0.21}, "formation_energy_with_fermi_level_in_mid_gap_eV": -0.03, "growth_for_these_energies": {"favours_the_defect": "most", "chemical_potentials_from_elements_at_0_K_eV": {"Sn": -0.71, "Bi": -0.98}, "in_equilibrium_with": ["solid LaPdSn from the Materials Project"]}}, "structure": {"cell": {"a": 6.888}, "sites": [["La", "4a", 0, 0, 0], ["Pd", "4c", 0.25, 0.25, 0.25], ["Bi", "4b", 0.5, 0.5, 0.5]], "relaxed_in": "r²SCAN+rVV10", "starting_structure": "a calculated one from the Materials Project"}, "ground_state": {"method": "r²SCAN+rVV10", "program": "our DFT code", "energy_above_hull_meV_per_atom": 0, "magnetic_order": "none"}, "notes_on_the_results": {"notes": ["Aligned by the mean electrostatic potential, HSE06's valence-band top lies 0.10 eV below r²SCAN+rVV10's, and its conduction-band bottom 0.02 eV above r²SCAN+rVV10's, whose gap is 0.36 eV with the supercell's settings. These values leave out spin–orbit coupling, which narrows the ground state's gap by 0.19 eV. Unless it is said below, a deep level stays put while those edges move, so its depth changes by that edge's shift.", "The level (0/−1) is shallow: no deeper state of its hole was found by a search that began in PBEsol, and a hydrogen-like model with a calculated band mass of 0.29 free-electron masses binds it by under 0.01 eV.", "At a charge of −1, it has 4 Pd at 2.90 Å and 6 La at 3.42 Å, where Bi had 4 Pd at 2.98 Å and 6 La at 3.44 Å.", "Much of the conduction-band bottom lies on La, whose 4f levels r²SCAN+rVV10 misplaces, so the defect's levels are less sure than usual. This method can miss carriers that trap themselves on low-spin Co in its oxides, so it may miss one on Pd here, and a shallow level may in truth be deep.", "With the Fermi level less than 0.27 eV below the conduction-band bottom its energy is below zero, so it would form until it had pushed the Fermi level back."]}, "run_times": {"this_property": ["Our DFT code, r²SCAN single point, 2 runs (3 atoms): 5 s (5×5×5 k-mesh) and 5 s (8×8×8 k-mesh) on 4 vCPUs (AMD EPYC).", "Our DFT code, r²SCAN single point with band energies, 2 runs (3 atoms, 7×7×7 k-mesh): 4 s (bands at 8 k-points) and 7 s (bands at 69 k-points) on 4 vCPUs (AMD EPYC).", "Our DFT code, HSE06 single point with band energies (3 atoms, 6×6×6 k-mesh, bands at 1 k-point): 10 s on 16 vCPUs (AMD EPYC).", "Our DFT code, r²SCAN single point with band energies (3 atoms, 6×6×6 k-mesh, bands at 4 k-points): 3 s on 4 vCPUs (Intel Xeon).", "Our DFT code, r²SCAN DFPT Γ-point phonons, permittivity and Born charges with their ground state (3 atoms, 8×8×8 k-mesh, 12×12×12 k-mesh for the density and further k-points of its own for the field's response): 52 s on 4 vCPUs (Intel Xeon).", "pydefect, finite-size charge corrections, 7 runs: 2 to 3 s each on 4 vCPUs (AMD EPYC), summing to 20 s.", "Its runs, timed or not, include those on the perfect crystal, and any on an element, but not those behind its hull of competing phases."]}}